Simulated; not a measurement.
{"formula": "ScInSe3", "space_group": "Cmc2_1", "property": "Seebeck coefficient against doping and temperature", "of": {"carriers": "holes"}, "method": {"name": "Boltzmann equation at a constant relaxation time, on HSE06's bands with spin–orbit coupling, as our own script fitted them to its levels and r²SCAN's", "program": "The DFT code and BoltzTraP2 26.3.1", "known_error": "In our tests on 16 doped crystals with gaps under 1 eV in r²SCAN, it missed 66 measured coefficients by 20 μV/K in the median, and nine in ten by under 70. Our checks add no k-points between the lines that a note describes, so a value can occasionally be off by several times what they show, above all where many bands cross near an edge, as in a supercell."}, "notes": ["Each mass is that of one parabolic band with as many holes and the same conductivity or Seebeck coefficient.", "The values without an axis are for grains of all orientations side by side.", "While one sign of carrier conducts, the coefficient depends on how the relaxation time changes with energy, and not on its length. The second set of values has scattering in proportion to the density of states, which in doped crystals missed measurements by more, nearly always falling short, and sometimes had the wrong sign.", "The highest power factor is sought among the dopings of 10¹⁷ to 10²¹ per cm³ that give the coefficient the carriers' own sign, and leave the Fermi level within 0.5 eV of the gap.", "Doping only moves the Fermi level in the static crystal's bands, which is crude at 10²¹ per cm³. Phonon drag and polarons are left out, and whether the crystal can be so doped or so heated isn't calculated."], "caution": "The crystal's structure or ground state is in some doubt; see the notes after the results.", "structure": {"cell": {"a": 3.884, "b": 19.191, "c": 6.852}, "sites": [["Sc", "4a", 0, 0.1662, 0], ["In", "4a", 0, 0.3608, 0.0144], ["Se", "4a", 0, 0.0838, 0.3145], ["Se", "4a", 0, 0.2454, 0.6566], ["Se", "4a", 0, 0.4135, 0.3617]], "relaxed_in": "r²SCAN+rVV10", "starting_structure": "a calculated one from the Alexandria database"}, "values": {"net_doping_per_cm3": [1e+18, 1e+19, 1e+20, 1e+21], "seebeck_coefficient_microvolt_per_K": {"300 K": [459, 265, 100, 31], "600 K": [555, 359, 176, 63], "900 K": [615, 422, 234, 94]}, "seebeck_coefficient_with_scattering_by_density_of_states_microvolt_per_K": {"300 K": [404, 213, 60, -3], "600 K": [494, 297, 116, 2], "900 K": [545, 350, 160, 16]}, "seebeck_coefficient_by_axis_microvolt_per_K": {"a": {"300 K": [469, 278, 122, 46], "600 K": [594, 398, 219, 93], "900 K": [666, 476, 287, 135]}, "b": {"300 K": [453, 259, 91, 12], "600 K": [538, 341, 155, 30], "900 K": [590, 392, 201, 54]}, "c": {"300 K": [482, 288, 120, 41], "600 K": [590, 394, 210, 76], "900 K": [641, 458, 267, 104]}}, "conductivity_over_relaxation_time_1e18_per_ohm_m_s": {"300 K": [0.048, 0.47, 4.1, 25], "600 K": [0.04, 0.39, 3.6, 23], "900 K": [0.033, 0.33, 3.1, 21]}, "conductivity_over_relaxation_time_by_axis_1e18_per_ohm_m_s": {"a": {"300 K": [0.019, 0.19, 1.9, 23], "600 K": [0.019, 0.19, 2.0, 22], "900 K": [0.02, 0.2, 2.0, 21]}, "b": {"300 K": [0.11, 1.0, 8.5, 30], "600 K": [0.08, 0.79, 6.9, 28], "900 K": [0.06, 0.6, 5.3, 25]}, "c": {"300 K": [0.018, 0.18, 1.9, 21], "600 K": [0.019, 0.19, 1.9, 19], "900 K": [0.019, 0.19, 1.9, 17]}}, "undoped_seebeck_coefficient_microvolt_per_K": {"600 K": -236, "900 K": -224}, "undoped_seebeck_coefficient_with_scattering_by_density_of_states_microvolt_per_K": {"600 K": 129, "900 K": -74}, "undoped_seebeck_coefficient_by_axis_microvolt_per_K": {"a": {"600 K": -642, "900 K": -425}, "b": {"600 K": 1222, "900 K": 862}, "c": {"600 K": -915, "900 K": -636}}, "undoped_conductivity_over_relaxation_time_1e18_per_ohm_m_s": {"600 K": 3.1e-05, "900 K": 0.0033}, "undoped_conductivity_over_relaxation_time_by_axis_1e18_per_ohm_m_s": {"a": {"600 K": 2.4e-05, "900 K": 0.0029}, "b": {"600 K": 2.6e-05, "900 K": 0.0023}, "c": {"600 K": 4.1e-05, "900 K": 0.0048}}, "undoped_carriers_of_each_sign_per_cm3": {"600 K": 320000000000000.0, "900 K": 3.9e+16}, "fermi_level_below_the_valence_band_top_eV": {"300 K": [-0.07, -0.01, 0.09, 0.33], "600 K": [-0.21, -0.09, 0.06, 0.31], "900 K": [-0.37, -0.19, 0.0, 0.28]}, "conductivity_mass_in_electron_masses": {"300 K": [0.59, 0.6, 0.69, 1.1], "600 K": [0.71, 0.72, 0.78, 1.2], "900 K": [0.85, 0.86, 0.91, 1.3]}, "seebeck_mass_in_electron_masses": {"300 K": [0.76, 0.77, 0.78, 1.0], "600 K": [0.81, 0.81, 0.84, 1.1], "900 K": [0.89, 0.89, 0.92, 1.1]}, "highest_power_factor_over_relaxation_time_1e10_W_per_m_K2_s": {"300 K": 4.5, "600 K": 12, "900 K": 21}, "doping_at_that_power_factor_per_cm3": {"300 K": 5e+19, "600 K": 2e+20, "900 K": 4e+20}, "seebeck_coefficient_at_that_power_factor_microvolt_per_K": {"300 K": 149, "600 K": 137, "900 K": 138}, "gap_of_these_bands_eV": 1.29}, "ground_state": {"method": "r²SCAN+rVV10", "program": "dft", "energy_above_hull_meV_per_atom": 62, "magnetic_order": "none"}, "notes_on_the_results": {"notes": ["The bands are r²SCAN's, corrected by a fit to HSE06's own levels at 42 k-points. Near the edges the fit misses a point that is left out of it by about 2 meV, on average.", "The bands have a gap of 1.29 eV, against a gap of 0.86 eV in r²SCAN with spin–orbit coupling.", "Within 0.3 eV of their top, the valence bands have maxima at Γ (one valley) and at Γ (one valley, 0.23 eV lower).", "The sums count the calculated bands' states within 1.2 eV of the band edges, with BoltzTraP2's limit on the Fermi function's argument (fd._FD_XMAX) set to 60. For the second set, our script finds the mean squared velocity at each energy in bins of 0.005 meV, on up to eight randomly shifted k-meshes.", "BoltzTraP2 interpolated the bands from 977 k-points that symmetry leaves distinct, and misses further points near the edges by about 1 meV. The crystal's lattice planes lie up to 9.6 Å apart, so each k-point near a band edge was put on a line of 16 across the zone, at right angles to those planes. As a check, the sums were repeated with lines of half as many, and with a Fourier series that is smoother from one line to the next, each time with other random shifts. That changes the given tables of Seebeck coefficients and conductivities by 1% or less, with a coefficient's size taken as at least 86 μV/K and at most 500.", "The undoped values hang on the gap, and the coefficient above all on the assumption that electrons and holes have the same relaxation time. At 600 K the two sets disagree even in its sign, so the bands alone don't settle it. At 600 and 900 K they hold only for a perfect crystal, since a real one's defects can outnumber so few carriers. At 300 K so few carriers cross the gap that they aren't given.", "The remaining notes are on the crystal's structure and ground state.", "At its size, the gap in r²SCAN+rVV10 is typically 20 to 40% too narrow, by our tests, and can be under half the real one."]}, "run_times": {"this_property": ["r²SCAN single point, 2 runs (10 atoms): 10 s (36 k-points) and 33 s (144 k-points) on 4 vCPUs (Intel Xeon).", "r²SCAN single point with band energies, 2 runs (10 atoms, 135 k-points): 26 s (bands at 24 k-points) and 41 s (bands at 118 k-points) on 4 vCPUs.", "r²SCAN single point with band energies (10 atoms, 135 k-points, bands at 10 k-points): 3 s on one H100 GPU.", "r²SCAN+SOC single point with band energies, 7 runs (10 atoms, 120 k-points): from 16 s (bands at 4 k-points) to 53 s (bands at 80 k-points) on 16 vCPUs (AMD EPYC), summing to 4.1 min.", "Gaussian-process model of a hybrid's correction to the bands, 3 runs: 1 to 2 s each on 4 vCPUs (AMD EPYC), summing to 5 s.", "HSE06+SOC single point with band energies, 4 runs (10 atoms, 36 k-points, light settings): from 1.8 min to 2.3 min (both of those: bands at 9 k-points) on 32 vCPUs (AMD EPYC), summing to 8.2 min.", "r²SCAN+SOC single point with band energies, 7 runs (10 atoms, 120 k-points, bands at 104 k-points): 3.2 to 8.2 min each on 16 vCPUs (Intel Xeon), summing to 37 min.", "BoltzTraP2, band interpolation and Boltzmann transport, 3 runs (10 atoms, 18 bands): from 19 s to 21 s (both of those: 977 irreducible k-points) on 4 vCPUs (Intel Xeon), summing to 60 s.", "BoltzTraP2, band interpolation and search for valleys (10 atoms, 18 bands, 255 irreducible k-points): 3 s on 4 vCPUs (Intel Xeon).", "Together these used 16 vCPU-hours and 3 s of an H100."]}}